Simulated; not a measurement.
{"formula": "CsBr3", "space_group": "Pnma", "property": "electric field gradients and quadrupole couplings", "method": {"name": "r²SCAN+rVV10", "program": "dft", "known_error": "In our tests on 74 crystals, 83 quadrupole couplings of various elements lay typically 10% from the measured ones, and within 25% four times in five, though small ones can be far off."}, "notes": ["The gradients are for atoms at rest. Vzz is the tensor's principal value of largest size. A coupling is the size of eQVzz/h, for the isotope's tabulated quadrupole moment Q (Stone, IAEA, INDC(NDS)-0833, 2021). A site's number counts its element's sites in the structure's order.", "The remaining notes are on the crystal's structure and ground state.", "The gap of a halide in r²SCAN+rVV10 is typically 25 to 35% too narrow, by our tests."], "caution": "Some of these results are doubtful; see the notes after them.", "values": {"sites": {"Cs": {"Vzz_1e21_V_per_m2": 2.49, "asymmetry": 0.88, "isotope": "133Cs", "quadrupole_coupling_size_MHz": 0.206, "highest_NQR_line_MHz": 0.041}, "Br1": {"Vzz_1e21_V_per_m2": 106, "asymmetry": 0.0, "Vzz_axis": "towards a neighbouring Br", "isotope": "79Br", "quadrupole_coupling_size_MHz": 795, "highest_NQR_line_MHz": 397}, "Br2": {"Vzz_1e21_V_per_m2": 42.3, "asymmetry": 0.01, "Vzz_axis": "towards a neighbouring Br", "isotope": "79Br", "quadrupole_coupling_size_MHz": 316, "highest_NQR_line_MHz": 158}, "Br3": {"Vzz_1e21_V_per_m2": 63.5, "asymmetry": 0.02, "Vzz_axis": "towards a neighbouring Br", "isotope": "79Br", "quadrupole_coupling_size_MHz": 474, "highest_NQR_line_MHz": 237}}}, "structure": {"cell": {"a": 9.818, "b": 6.451, "c": 9.57}, "sites": [["Cs", "4c", 0.1837, 0.25, 0.0406], ["Br", "4c", 0.1206, 0.25, 0.5604], ["Br", "4c", 0.3237, 0.25, 0.3778], ["Br", "4c", 0.4361, 0.25, 0.7593]], "relaxed_in": "r²SCAN+rVV10", "starting_structure": "a calculated one from the Materials Project"}, "ground_state": {"method": "r²SCAN+rVV10", "program": "dft", "energy_above_hull_meV_per_atom": 0, "magnetic_order": "none"}, "notes_on_the_results": {"notes": ["By Löwdin's projections, Br1's p orbital along the axis of Vzz holds 1.08 electrons, and the two across it 1.94 each on average; Br2's p orbital along the axis of Vzz holds 1.52 electrons, and the two across it 1.87 each on average; Br3's p orbital along the axis of Vzz holds 1.36 electrons, and the two across it 1.91 each on average. These counts move charge from anions to cations, so they compare only between sites with like neighbours, and to about 0.03 electron. In our tests such counts followed large changes of a gradient, but not always those of about 10%.", "Where the asymmetry is near 1, Vzz's sign and axis say little."]}, "run_times": {"this_property": ["r²SCAN+rVV10 single point with electric field gradients (16 atoms, 72 k-points): 10 s on 16 vCPUs (AMD EPYC).", "r²SCAN+rVV10 single point (16 atoms, 72 k-points): 14 s on 16 vCPUs (AMD EPYC).", "Together these used 6.4 vCPU-minutes."]}}